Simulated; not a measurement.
{"film": "amorphous In–Ga–Zn oxide (In:Ga:Zn = 1:2:1)", "defect": "one added H", "method": "Plane-wave PAW DFT in VASP 6.6.1, with the potentials In_d, Ga_d_GW, Zn, O and H, at 450 eV, in a periodic amorphous cell of about 72 metal atoms, made self-consistent at the one k-point (¼, ¼, ¼). Each run begins with a rough one in PBEsol, which in a charged cell gives a BRMIX warning, as it starts from neutral atoms. Every run is a single point at a structure that r²SCAN relaxed in our DFT code, in a cell that a learned potential had quenched. A defect's structure is a minimum from a search about one site. It needn't be the lowest there, nor its charge the stable one. The cell has one defect for about 100 O, and a uniform background cancels any charge. Its O are matched to the perfect film's by the least movement, which also names any vacant site, and a distance from the defect is from the nearest of that site and its H. r²SCAN and LAK are meta-GGAs, and HSE06 is a screened hybrid. A quadrupole coupling, as NMR sees it, is C_Q = eQV_zz/h, where V_zz is the largest principal value in size of the electric field gradient at the nucleus, with the atoms at rest and no spin. η is that tensor's asymmetry, from 0 to 1, and near 1 the sign of C_Q means little. Q is 2.85783 for ²H, −25.58 for ¹⁷O, 772 for ¹¹⁵In, 107 for ⁷¹Ga and 122 for ⁶⁷Zn, in mb (Pyykkö, Mol. Phys. 116, 1328, 2018), the last good to 8%. The cores are frozen, so their polarisation is left out. The atoms described are any H, any hydroxyl's O, the nearest metal to any H on metal and, where electrons are trapped, the nearby metal or pair of metals whose spheres gain most s electrons in r²SCAN. Beside an H, those must also match the metals that hold the electrons in our DFT code. If that leaves no O or no metal, the most changed one is added, which is that within 4 Å whose 1s level the defect moves most, up or down. In, Ga and Zn count as bonded to O within 2.65, 2.35 and 2.5 Å, and to H within 2.45, 2.2 and 2.25, and H to O within 1.3.", "film's_making": "The film is modelled by 8 cubic, periodic and stoichiometric cells of 171 atoms, with no surface and no hydrogen of their own. A learned potential cooled each from a melt, at 10 K/ps from 1,900 to 700 K, at no pressure. r²SCAN relaxed the cells to zero pressure, though a cube keeps a shear stress of about 1 GPa, and aged them: it put a vacancy (neutral, and +2) or a proton at each O, or a hydride beside each metal atom, relaxed, undid that and relaxed again, and kept any form that was over 0.04 eV lower with no O–O or metal–metal bond. A wider search can still find lower ones. A sputtered or ALD film isn't made so, and its structure may differ.", "known_errors": "Against PySCF's r²SCAN with all electrons in 11 small molecules, the gradients at In, Ga and Zn were on average 10 to 12% too small with the usual potentials, and 2 to 4% with semicore ones, which free the next s and p shells. With either they were about 4% too small at O, and 3% too large at H. In four cells of amorphous InGaZnO₄, semicore potentials raised In's by 10%, Ga's by 9% and Zn's by 4%. No value here is corrected for that. In five defects' cells with the usual potentials, a cutoff of 600 eV or four k-points moved an element's in r²SCAN by under 1% on average. No larger cell was tried, and no second code has repeated a film.", "lab_check": "Against seven measured couplings of Zn, Ga and O in crystalline oxides and hydroxides, r²SCAN's median miss was 20%, which misses our bar of 15%, LAK's 20% and HSE06's 18%. r²SCAN's were 20 to 26% too small at three Ga, 43% at the one Zn, and up to 17% too large at three O. With semicore potentials, which we tried afterwards, its median miss was 18%. We found none at In or H, or in a film.", "series": "Quadrupole couplings: added H atoms in amorphous In–Ga–Zn oxide (In:Ga:Zn = 1:2:1)", "cell": {"name": "cell 6, site 138", "atoms_with_no_defect": "In18 Ga36 Zn18 O99", "side_Å": 13.02, "film's_density_g/cm³": 5.66}, "charge": "−1", "hydrogen_is": "a hydroxyl", "atoms_within_4_Å_of_the_defect_or_described_below,_by_their_numbers_in_this_cell,_xyz_in_Å": "H 171: 0.00 0.00 0.00; O 73: -0.89 0.32 -0.31; O 116: 1.38 -0.86 0.40; In 16: -0.73 2.51 -0.26; In 12: -1.72 -1.36 -1.46; O 135: 0.41 -1.77 -1.96; Ga 34: 0.82 -2.53 -0.27; Ga 26: -2.51 0.24 1.31; O 137: 0.78 2.47 1.21; O 89: 2.43 1.37 -1.00; O 159: -0.88 -2.83 0.25; Ga 44: 1.88 -0.82 2.18; O 138: -1.77 1.90 1.64; In 4: 2.69 -0.68 -1.38; O 158: 0.59 0.24 3.11; Ga 24: 2.43 1.94 0.76; Ga 51: -0.19 1.87 2.67; O 111: -3.21 -0.84 -0.05; O 136: -2.17 -1.12 2.51; Zn 66: -0.96 -2.60 2.19; O 120: 3.06 0.71 1.93; O 91: -0.76 2.91 -2.26; O 125: 0.87 -2.39 2.85; O 145: -2.74 -0.20 -2.83; Zn 63: -1.74 1.56 -3.18; Zn 55: 3.39 -2.92 -2.59", "about_this_form": ["Its H is bonded as at charge +1, and metals nearby trap the two further electrons. Except in Ga-rich films with no In, such forms nearly always lie over their site's form at +1 in HSE06, even with the Fermi level at the conduction edge.", "The film doesn't go back once this defect is undone, so its changes include a lasting rearrangement."], "nuclei": [{"nucleus": "²H of atom 171", "is": "a hydroxyl's H", "neighbours_(and_how_many_O_each_metal_has)": "nearest O at 0.994 and 1.67 Å; its O has In at 2.20 Å (5 O), In at 2.20 Å (6 O), Ga at 2.29 Å (5 O)", "C_Q_MHz": {"r²SCAN": 0.205, "LAK": 0.203, "HSE06": 0.206}, "η": {"r²SCAN": 0.08, "LAK": 0.09, "HSE06": 0.08}}, {"nucleus": "¹⁷O of atom 73", "is": "a hydroxyl's O", "neighbours_(and_how_many_O_each_metal_has)": "In at 2.20 Å (5 O), In at 2.20 Å (6 O), Ga at 2.29 Å (5 O); H at 0.994 Å", "from_the_defect_Å": 0.99, "in_the_perfect_film": "In at 2.07 Å (5 O), In at 2.09 Å (6 O), In at 2.12 Å (6 O)", "moved_from_there_Å": 0.52, "in_the_perfect_film_in_r²SCAN": {"C_Q_MHz": 4.87, "η": 0.71}, "C_Q_MHz": {"r²SCAN": -4.34, "LAK": -4.65, "HSE06": -4.34}, "η": {"r²SCAN": 0.88, "LAK": 0.73, "HSE06": 0.95}}, {"nucleus": "¹¹⁵In of atom 4", "is": "a metal with a share of the trapped electrons", "neighbours": "O at 2.11, 2.22 and 2.59 Å; nearest metal Zn at 2.64 Å", "from_the_defect_Å": 3.1, "in_the_perfect_film": "O at 2.08, 2.08, 2.09, 2.21, 2.33 and 2.34 Å; nearest metal In at 3.05 Å", "moved_from_there_Å": 2.71, "s_electrons_gained_in_r²SCAN": 0.31, "in_the_perfect_film_in_r²SCAN": {"C_Q_MHz": 208, "η": 0.66}, "C_Q_MHz": {"r²SCAN": -527, "LAK": -532, "HSE06": -549}, "η": {"r²SCAN": 0.72, "LAK": 0.69, "HSE06": 0.71}}, {"nucleus": "⁶⁷Zn of atom 55", "is": "a metal with a share of the trapped electrons", "neighbours": "O at 1.95, 1.97 and 2.00 Å; nearest metal In at 2.64 Å", "from_the_defect_Å": 5.17, "in_the_perfect_film": "O at 1.98, 1.98, 2.00 and 2.01 Å; nearest metal Ga at 2.79 Å", "moved_from_there_Å": 0.31, "s_electrons_gained_in_r²SCAN": 0.05, "in_the_perfect_film_in_r²SCAN": {"C_Q_MHz": 26.0, "η": 0.24}, "C_Q_MHz": {"r²SCAN": 14.6, "LAK": 14.2, "HSE06": 14.2}, "η": {"r²SCAN": 0.44, "LAK": 0.47, "HSE06": 0.47}}], "other_atoms_within_4_Å": {"columns": "the atom (and its neighbours), its distance from the defect in Å, C_Q in MHz in the perfect film in r²SCAN, the same here in r²SCAN, LAK and HSE06, and η here in r²SCAN", "rows": ["O 116 (InGa2, was Ga3) 1.67 5.16 -2.72 -2.57 -2.88 0.67", "In 16 (5 O) 2.63 338 367 361 383 0.49", "In 12 (6 O) 2.63 -215 -164 -161 -173 0.85", "O 135 (In2Ga2) 2.67 -2.75 -3.96 -3.79 -4.06 0.89", "Ga 34 (4 O) 2.68 18.3 22.1 22.1 22.9 0.81", "Ga 26 (5 O, was 4 O) 2.84 24.6 -24.4 24.6 -25.2 0.98", "O 137 (InGa2) 2.86 4.17 4.48 4.14 4.69 0.43", "O 89 (InGa2) 2.96 4.90 4.32 3.95 4.53 0.59", "O 159 (In2GaZn) 2.98 -3.55 -2.38 -2.29 -2.47 0.86", "Ga 44 (5 O) 2.99 8.0 4.8 4.8 4.9 0.45", "O 138 (InGa2) 3.06 4.08 4.09 3.93 4.14 0.58", "O 158 (InGa2) 3.17 5.85 5.79 5.34 6.04 0.48", "Ga 24 (4 O, was 5 O) 3.20 -19.4 10.0 9.9 10.2 0.79", "Ga 51 (4 O) 3.27 16.3 18.1 18.1 18.7 0.97", "O 111 (InGa2) 3.32 5.59 5.02 4.69 5.24 0.48", "O 136 (GaZn2) 3.50 4.83 4.35 4.16 4.44 0.48", "Zn 66 (4 O) 3.54 -13.4 10.8 11.0 11.0 0.72", "O 120 (Ga3) 3.69 5.08 5.23 4.79 5.46 0.48", "O 91 (In2Zn, was In3Zn) 3.76 3.05 5.45 5.03 5.72 0.33", "O 125 (InGa2Zn, was Ga2Zn) 3.82 4.07 2.94 2.82 3.00 0.64", "O 145 (InGaZn) 3.94 5.85 -4.65 -4.44 -4.85 0.63", "Zn 63 (4 O) 3.95 25.7 39.8 40.5 40.2 0.28"]}, "run_times": ["r²SCAN ground state, with core levels and field gradients, in VASP, 2 runs (171 to 172 atoms): 884 to 1,251 s each on 16 vCPUs (AMD EPYC).", "LAK ground state, with core levels and field gradients, in VASP (172 atoms): 904 s on 16 vCPUs (Intel Xeon).", "HSE06 ground state, with core levels and field gradients, in VASP (172 atoms): 6,091 s on 16 vCPUs (Intel Xeon)."]}